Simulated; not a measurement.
{"formula": "CaSc2HfS6", "space_group": "R3", "property": "Pockels effect", "method": {"name": "r²SCAN perturbation theory for χ⁽²⁾, the Raman tensors, the Born charges and the vibrations at Γ, in a clamped cell at 0 K and at low optical frequency", "program": "The DFT code, with our own scripts for combining those by Veithen, Gonze and Ghosez's formula", "known_error": "In our tests on ten bulk crystals with gaps over 1.5 eV in r²SCAN, a main entry was typically 16% from the measured one and 0.6 to 1.3 times it, but three or four times off against films of AlN and GaN, and other entries were rougher."}, "notes": ["r is in Voigt's notation, with x along a and z along c. Symmetry gives the entries that aren't listed, and all change sign in the inverted crystal.", "Each largest value is over all polarisations of the light and directions of the field. The field's sense, which isn't given, is the one that makes r positive, and its parts' signs follow that.", "A field E changes the refractive index n by −n³rE/2.", "The values leave out spin–orbit coupling.", "The remaining notes are on the crystal's structure and ground state.", "The gap in r²SCAN is typically 20 to 30% too narrow, by our tests."], "values": {"largest_r_pm_per_V": 4.68, "largest_n3r_pm_per_V": 82.6, "largest_n3r_over_the_permittivity_along_the_field_pm_per_V": 4.3, "of_the_largest_r": {"light_polarised": "at θ = 66° from z and φ = −2° from x", "field": "at θ = 73° from z and φ = −9° from x", "electrons_part_pm_per_V": 1.41, "ions_part_pm_per_V": 3.27, "clamped_permittivity_along_the_field": 19.2, "vibrations_that_give_most": [{"frequency_cm-1": 193, "part_pm_per_V": 0.63, "kinetic_energy": "62% on S and 28% on Ca"}, {"frequency_cm-1": 112, "part_pm_per_V": 0.61, "kinetic_energy": "48% on Hf, 24% on S and 21% on Sc"}, {"frequency_cm-1": 267, "part_pm_per_V": 0.48, "kinetic_energy": "60% on S and 35% on Sc"}]}, "r_pm_per_V": {"r11": -3.36, "r51": -2.13, "r13": -1.62, "r22": -0.79, "r41": -0.24, "r33": -0.1}, "electrons_parts_pm_per_V": {"r11": -0.89, "r51": -0.71, "r13": -0.72, "r22": -0.18, "r41": 0.0, "r33": -0.13}, "ions_parts_pm_per_V": {"r11": -2.47, "r51": -1.42, "r13": -0.9, "r22": -0.61, "r41": -0.24, "r33": 0.03}, "refractive_indices_for_light_polarised": {"across c": 2.6, "along c": 2.621}}, "structure": {"cell": {"a": 6.575, "c": 17.836}, "sites": [["Ca", "3a", 0, 0, 0], ["Sc", "3a", 0, 0, 0.1994], ["Sc", "3a", 0, 0, 0.7048], ["Hf", "3a", 0, 0, 0.5121], ["S", "9b", 0.0023, 0.3217, 0.1106], ["S", "9b", 0.0606, 0.7066, 0.2738]], "relaxed_in": "r²SCAN", "starting_structure": "a calculated one from the Alexandria database"}, "ground_state": {"method": "r²SCAN", "program": "dft", "energy_above_hull_meV_per_atom": 53, "magnetic_order": "none"}, "notes_on_the_results": {"notes": ["The electrons' response keeps r²SCAN's own gap, which is about 2.2 eV on its k-mesh, though a mesh can miss the band edges. The cell is clamped, as above its acoustic resonances, so the part that a piezoelectric strain adds is left out.", "The product n³r is largest for about the same light and field as r.", "The ratio of n³r to the clamped permittivity along the field is largest for about the same light and field as r."]}, "run_times": {"this_property": ["r²SCAN DFPT Raman tensors and χ⁽²⁾ with their ground state (10 atoms, 4×4×4 k-mesh, further k-points of its own for the field's response): 2.9 min on 16 vCPUs (Intel Xeon).", "r²SCAN DFPT Γ-point phonons, permittivity and Born charges with their ground state (10 atoms, 4×4×4 k-mesh, further k-points of its own for the field's response): 42 s on 16 vCPUs (Intel Xeon).", "Together these used 57 vCPU-minutes."]}}